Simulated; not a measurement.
{"formula": "Sr4ScV3O12", "space_group": "I4/mmm", "property": "a calculation that gave no result", "of": {"calculation": "magnetocrystalline anisotropy", "settings": {"functional": "r2SCAN", "self-consistent": false}}, "method": {"name": "magnetocrystalline anisotropy, for the crystal as relaxed in r²SCAN+U (U = 1 eV on V)", "program": "dft"}, "notes": ["The remaining notes are on the crystal's structure and ground state.", "r²SCAN+U can choose the wrong magnetic order, or give one to a crystal that really has none.", "A U can give moments to a compound with one d electron that really has none, as it does the metal SrVO₃, and VO₂, whose ions really pair.", "With a U, an order of the d orbitals can distort a crystal far more than it really does."], "caution": "The crystal's structure or ground state is in some doubt; see the notes after the results.", "structure": {"cell": {"a": 7.761, "c": 7.868}, "sites": [["Sr", "8f", 0.25, 0.25, 0.25], ["Sc", "2a", 0, 0, 0], ["V", "2b", 0, 0, 0.5], ["V", "4c", 0, 0.5, 0], ["O", "4d", 0, 0.5, 0.25], ["O", "4e", 0, 0, 0.261], ["O", "8i", 0.2639, 0, 0], ["O", "8j", 0.2573, 0.5, 0]], "relaxed_in": "r²SCAN+U (U = 1 eV on V)", "starting_structure": "a calculated one from the Alexandria database"}, "ground_state": {"method": "r²SCAN+U", "program": "dft", "energy_above_hull_meV_per_atom": 35, "magnetic_order": "ferromagnetic", "kind_of_order_is_decided_in_this_method": false}, "notes_on_the_results": {"notes": ["The anisotropy is not settled, since r²SCAN loses the gap that the crystal has in its ground state; and since the spins' response to spin–orbit coupling could not be solved in second variation. The finest k-mesh has 216 points, with a smearing of 0.1 eV.", "The remaining notes are on the crystal's structure and ground state.", "The crystal's relaxation began in space group Im-3m with 20 atoms in the primitive cell, and didn't keep that symmetry.", "The magnetic order is undecided, since the lowest states are too close to rank with confidence.", "The gap depends on the order: in r²SCAN+U and on the same k-points, another state, with opposed spins and no net moment, has a gap that is 0.24 eV wider."]}, "run_times": {"this_calculation": ["r²SCAN single point with force-theorem magnetic anisotropy, stopped by an error (20 atoms, 4×4×4 k-mesh, spin-polarised): 36 s on 16 vCPUs (Intel Xeon).", "r²SCAN single point (20 atoms, 4×4×4 k-mesh, spin-polarised): 46 s on 4 vCPUs (Intel Xeon).", "r²SCAN single point (20 atoms, 6×6×6 k-mesh, spin-polarised): 42 s on 16 vCPUs (Intel Xeon).", "pymatgen, Ewald sums of magnetic dipoles: 1 s on 4 vCPUs (Intel Xeon).", "Together these used 24 vCPU-minutes."]}}